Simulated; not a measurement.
{"property": "how strain changes a hop's barrier", "host": "zinc-blende BN", "formula": "BN", "defect": "an interstitial Mg", "symbol": "Mg_i", "method": "Plane-wave PAW DFT, in a supercell of 256 sites with one k-point away from Γ, Gaussian smearing of 0.01 eV and no symmetry, at 0 K and without vibrations, dispersion or spin–orbit coupling. The starts are the lowest form and the highest saddle of the lowest path for long-range travel that a search with elastic bands had found in r²SCAN, without strain and with an older build. r²SCAN relaxed the atoms to 0.005 eV/Å without strain, and to 0.01 at each strain of the series. The saddle, to twice those forces, came from a minimum-mode search that tested its curvature and order once but not its ends, and was mostly followed by relaxations across that mode and our own Newton steps along it. HSE06 and PBEsol each moved the atoms again, without strain. Each method has its own lattice and elastic constants, and its cutoff's middle is 570 eV in r²SCAN, 510 eV in HSE06 and 510 eV in PBEsol. Each relaxed cell was searched for lower electronic states. A strained one starts from the unstrained structure and magnetic order, so another form may come lower under strain. Dipoles come from the stress less the perfect supercell's, averaged over the defect's own symmetry. Charged formation energies have Kumagai and Oba's correction, with r²SCAN's static permittivity and its slope in the strain. Their dipoles take the band edge's own slope, in place of the program's estimated offset. A barrier is a plain difference of energies.", "known_error": "This kind missed its check against measurements. The main methods missed five measured migration volumes, all small, by 93% of their mean size on average. Only one was in a host with a gap, germanium, where r²SCAN has the right sign but over twice the size. No saddle's anisotropy was checked. A migration volume can depend on the supercell's size, mostly in oxides and Ge. In r²SCAN a larger supercell changed 13 of 77 migration volumes by over 10% and 0.5 Å³, with a median of 19% among those. Ten of them were among the 32 in oxides, and two among the five in Ge.", "definitions": "Strain and stress are positive in tension. The conventional cell's a lies along x and its b in the plane of x and y, and tensors are listed as xx, yy, zz, yz, xz and xy. The elastic dipole is minus the formation energy's slope in the strain, with the atoms' chemical potentials fixed. The relaxation volume is that energy's slope in the pressure, where 1 Å³ is 6.24 meV/GPa. It's the crystal's change of volume at a fixed number of sites. An atom's listed neighbours are only its nearest, and may leave out bonds that are over about a tenth longer. A charged defect's values depend on where its electrons go, and have the Fermi level tied to the valence band's top unless they name the conduction band. Where a strain splits either edge, dipoles and slopes take its mean. The barrier is the saddle's energy over the lowest form's, which needn't lie beside it, and leaves out the defect's formation. The migration dipole is the saddle's less the mean over the lowest form's orientations, and a positive migration volume means that pressure raises the barrier. Under biaxial strain the crystal is a film on the named plane with a free face, and under uniaxial stress a bar along the named direction with free sides, both by linear elasticity. Slopes are for the printed orientation under each equivalent plane or direction. The series takes at each sign the one that lowers the energy most, as if the defect could turn, and does so for the form and the saddle separately, so it gives the easiest copy of this hop, which needn't be enough for long-range travel. The barrier's slopes hold only while a strain splits the lowest form's orientations by less than kT.", "notes": ["This charge needn't be the stable one at a given Fermi level.", "The series changes the barrier by more than the margin at which the search met another form. No such rival was strained, so at the larger strains this needn't be the barrier to travel."], "host_crystal": {"space_group": "F-43m", "a_b_c_Å": {"r²SCAN": [3.61, 3.61, 3.61], "HSE06": [3.596, 3.596, 3.596], "PBEsol": [3.606, 3.606, 3.606]}, "volume_per_atom_Å3": {"r²SCAN": 5.88, "HSE06": 5.81, "PBEsol": 5.86}, "bulk_modulus_GPa": {"r²SCAN": 390, "HSE06": 404, "PBEsol": 386}, "elastic_constants_in_r²SCAN_GPa": {"C11": 823, "C12": 174, "C44": 467}, "band_gap_eV": {"r²SCAN": 5.0, "HSE06": 5.8, "PBEsol": 4.29}, "gap_under_pressure_meV_per_GPa": {"r²SCAN": 3.3, "HSE06": 3.3, "PBEsol": 2.7}}, "lowest_form": {"charge": 2, "net_spin_μB": 0, "structure_in_r²SCAN": {"point_group_within_0.04_Å": "-43m", "in_words": "One Mg lies between the sites, with 4 B at 1.82 Å and 6 N at 1.88 Å.", "nearest_atoms_Å": ["Mg 0.00 0.00 0.00", "B 1.05 -1.05 1.05", "B -1.05 1.05 1.05", "B -1.05 -1.05 -1.05", "B 1.05 1.05 -1.05", "N -1.88 0.00 0.00", "N 0.00 -1.88 0.00", "N 1.88 0.00 0.00", "N 0.00 1.88 0.00", "N 0.00 0.00 1.88", "N 0.00 0.00 -1.88"]}, "Bader_charges_and_volumes_in_r²SCAN": "Mg +1.66 e and 3.0 Å³; the perfect host's B +2.26 e and 1.5 Å³; the perfect host's N -2.26 e and 10.3 Å³", "elastic_dipole_eV": {"r²SCAN": [34.3, 34.3, 34.3, 0.0, 0.0, 0.0], "HSE06": [34.2, 34.2, 34.2, 0.0, 0.0, 0.0], "PBEsol": [33.8, 33.8, 33.8, 0.0, 0.0, 0.0]}, "relaxation_volume_Å3": {"r²SCAN": 14.1, "HSE06": 13.6, "PBEsol": 14.0}, "relaxation_volume_with_the_Fermi_level_at_the_conduction_band_Å3": {"r²SCAN": 15.1, "HSE06": 14.6, "PBEsol": 14.9}}, "saddle": {"charge": 2, "net_spin_μB": 0, "structure_in_r²SCAN": {"point_group_within_0.04_Å": "3", "in_words": "One Mg lies between the sites, with 3 N at 1.74 to 1.75 Å, 3 B at 1.95 Å, 1 N at 2.17 Å and 4 B at 2.35 to 2.42 Å. The host's other largest moves are B by 0.52 Å, B by 0.52 Å, B by 0.52 Å and N by 0.31 Å.", "nearest_atoms_Å": ["Mg 0.00 0.00 0.00", "N -0.71 0.46 -1.52", "N -0.46 -1.52 0.71", "N 1.52 0.71 0.46", "B -1.79 -0.25 -0.72", "B 0.72 1.79 -0.26", "B 0.26 -0.72 1.79", "N 1.25 -1.25 -1.25", "B 0.34 -0.40 -2.29", "B 0.40 -2.29 -0.34", "B 2.29 -0.34 -0.40", "B -1.40 1.40 1.40"]}, "Bader_charges_and_volumes_in_r²SCAN": "Mg +1.67 e and 3.4 Å³", "elastic_dipole_eV": {"r²SCAN": [43.0, 43.0, 43.0, -14.2, 14.2, 14.2], "HSE06": [43.5, 43.5, 43.5, -14.3, 14.3, 14.3], "PBEsol": [42.0, 42.0, 42.0, -13.4, 13.4, 13.4]}, "relaxation_volume_Å3": {"r²SCAN": 17.6, "HSE06": 17.2, "PBEsol": 17.4}, "relaxation_volume_with_the_Fermi_level_at_the_conduction_band_Å3": {"r²SCAN": 18.7, "HSE06": 18.3, "PBEsol": 18.3}}, "hop": {"largest_moves_between_its_ends": "Mg by (0.9, -0.9, -0.9) Å", "barrier_eV": {"r²SCAN": 1.35, "HSE06": 1.45, "PBEsol": 1.35}, "migration_dipole_eV": {"r²SCAN": [8.8, 8.8, 8.8, -14.2, 14.2, 14.2], "HSE06": [9.3, 9.3, 9.3, -14.3, 14.3, 14.3], "PBEsol": [8.3, 8.3, 8.3, -13.4, 13.4, 13.4]}, "migration_volume_Å3": {"r²SCAN": 3.6, "HSE06": 3.7, "PBEsol": 3.4}, "slopes_of_the_barrier": {"meV_per_%_of_biaxial_strain": {"(0 0 1), (0 1 0), (1 0 0)": {"r²SCAN": -138, "HSE06": -145, "PBEsol": -127}}, "meV_per_%_of_strain_under_uniaxial_stress": {"[1 1 0], [0 1 -1], [1 0 1]": {"r²SCAN": -211, "HSE06": -215, "PBEsol": -196}, "[1 -1 0], [1 0 -1], [0 1 1]": {"r²SCAN": 72, "HSE06": 68, "PBEsol": 68}}}, "classical_rates_with_an_assumed_prefactor_of_1e13_per_s": {"at_400_°C": {"log10_of_hops_per_s": {"r²SCAN": 2.9, "HSE06": 2.2, "PBEsol": 2.9}, "factor_at_1_GPa_of_pressure": {"r²SCAN": 0.68, "HSE06": 0.67, "PBEsol": 0.69}, "range_of_the_methods_in_decades": 0.7}}}, "agreement_of_the_methods": "Each of the defect's volumes and slopes has 3 methods. Of the 8 that aren't close to zero, they agree on every sign, and their range is a median 5% of the largest size.", "series_in_r²SCAN": {"hydrostatic_pressure": {"volume_change_%": [-1.5, 0.0, 1.5], "pressure_GPa": [6.04, 0.0, -5.69], "lowest_form": {"mean_distance_from_Mg_to_its_4_nearest_B_Å": [1.81, 1.82, 1.83]}, "saddle": {"mean_distance_from_Mg_to_its_3_nearest_N_Å": [1.735, 1.744, 1.754]}, "barrier_eV": [1.485, 1.354, 1.222]}, "biaxial_strain_on_(0 0 1)_unless_another_is_named": {"strain_%": [-2.0, -1.0, 0.0, 1.0, 2.0], "stress_GPa": [-19.91, -9.59, 0.0, 8.9, 17.17], "volume_change_per_unit_strain": 1.58, "lowest_form": {"mean_distance_from_Mg_to_its_4_nearest_B_Å": [1.8, 1.81, 1.82, 1.83, 1.841]}, "saddle": {"mean_distance_from_Mg_to_its_3_nearest_N_Å": [1.726, 1.735, 1.744, 1.755, 1.766]}, "barrier_eV": [1.581, 1.481, 1.354, 1.206, 1.042]}, "uniaxial_stress_along_[1 1 0]_unless_another_is_named": {"strain_%": [-1.0, 0.0, 1.0], "stress_GPa": [-9.6, 0.0, 8.99], "volume_change_per_unit_strain": 0.79, "lowest_form": {"mean_distance_from_Mg_to_its_4_nearest_B_Å": [1.815, 1.82, 1.826]}, "saddle": {"direction": ["[1 -1 0]", null, "[1 1 0]"], "mean_distance_from_Mg_to_its_3_nearest_N_Å": [1.742, 1.744, 1.752]}, "barrier_eV": [1.278, 1.354, 1.131]}}, "run_times": ["r²SCAN relaxation and search for lower states of the perfect supercell, in the DFT code (256 atoms): 100 s on 8 vCPUs (AMD EPYC).", "r²SCAN relaxation and search for lower states, in the DFT code (257 atoms): 140 s on 8 vCPUs (AMD EPYC).", "r²SCAN relaxations and searches for lower states under strain of the perfect supercell, in the DFT code, 4 runs (256 atoms): 153 to 277 s each on 8 vCPUs (AMD EPYC).", "r²SCAN relaxations and searches for lower states under strain, in the DFT code (257 atoms): 1,876 s on 8 vCPUs (Intel Xeon).", "r²SCAN saddle search and search for lower states, in the DFT code (257 atoms): 406 s on 8 vCPUs (AMD EPYC).", "r²SCAN saddle searches and searches for lower states under strain, in the DFT code (257 atoms): 979 s on 8 vCPUs (AMD EPYC).", "HSE06 relaxation and search for lower states of the perfect supercell, in the DFT code (256 atoms): 29 s on one H200.", "HSE06 relaxation and search for lower states, in the DFT code (257 atoms): 26 s on one H200.", "HSE06 saddle search and search for lower states, in the DFT code (257 atoms): 29 s on one H200.", "PBEsol relaxation and search for lower states of the perfect supercell, in the DFT code (256 atoms): 63 s on 8 vCPUs (AMD EPYC).", "PBEsol relaxation and search for lower states, in the DFT code (257 atoms): 87 s on 8 vCPUs (AMD EPYC).", "PBEsol saddle search and search for lower states, in the DFT code (257 atoms): 127 s on 8 vCPUs (Intel Xeon)."]}